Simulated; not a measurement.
{"formula": "WMoTe2Se2", "space_group": "P-6m2", "property": "point defect", "of": {"defect": "Se vacancy"}, "method": {"name": "DD-RSH-CAM supercell at one k-point, with the atoms held where r²SCAN+rVV10 left them after a search in PBEsol, and corrected for its size", "program": "VASP 6.6.1, with our DFT code for the band gap and the permittivities, and pydefect 0.10.1 for the correction", "known_error": "Seven anion vacancies' levels were 0.2 eV from measured ones on average."}, "notes": ["Charges from +2 to −2 were calculated, in a supercell of 54 atoms whose images lie 10.2 Å apart. There, at one mean-value k-point, away from Γ, VASP relaxed ten defect structures with PBEsol, and then, with r²SCAN+rVV10, the best at each charge that the defect held. A relaxation stops, often at its first step in the second functional, once it is predicted to gain under 4 meV more in the first or 8 meV in the second, and that gain is counted. One that runs out of steps may have up to 50 meV left. The size correction (after Kumagai and Oba) uses a static permittivity of 7.5 to 18.2 by axis.", "The remaining notes are on the crystal's structure and ground state.", "Without spin–orbit coupling, a narrow gap in r²SCAN+rVV10 of a compound of Sb, Te, Hg or Tl can be too wide as well as too narrow.", "With spin–orbit coupling a gap in r²SCAN+rVV10 is usually too narrow, so it needn't be nearer the real one than the gap without."], "caution": "Some of these results are doubtful; see the notes after them.", "values": {"host_band_gap_eV": 1.04, "stable_charges": [0, -1], "further_charges_may_be_stable": true, "transition_levels": [{"charges": "0/-1", "above_valence_band_eV": 0.73, "below_conduction_band_eV": 0.31}]}, "structure": {"cell": {"a": 3.412, "c": 13.708}, "sites": [["W", "1a", 0, 0, 0], ["Mo", "1d", "1/3", "2/3", 0.5], ["Te", "2g", 0, 0, 0.3655], ["Se", "2h", "1/3", "2/3", 0.1187]], "relaxed_in": "r²SCAN+rVV10", "starting_structure": "a calculated one from the Alexandria database"}, "ground_state": {"method": "r²SCAN+rVV10", "program": "our DFT code", "energy_above_hull_meV_per_atom": 35, "magnetic_order": "none"}, "notes_on_the_results": {"notes": ["VASP then ran DD-RSH-CAM on three of the defect's structures and on the perfect cell, with the atoms held. Those are the states that were stable in r²SCAN or might become so, and the hybrid hasn't tested any other charge. The valence-band top is the perfect cell's highest level, moved by r²SCAN's step from its k-point to the true top, and the gap of 1.0 eV is DD-RSH-CAM's by our DFT code. These values leave out spin–orbit coupling, which narrows the ground state's gap by 0.13 eV. DD-RSH-CAM's share of exact exchange falls from 100% at short range to 7% at long range, which is the inverse of the crystal's electronic permittivity, and is half way between at 0.4 Å. Where a band edge is made of d levels whose shell isn't full, DD-RSH-CAM's gap can be far too wide: by 1 to 3 eV in the monoxides from MnO to NiO (Liu et al., 2020, J. Phys.: Condens. Matter 32, 015502). In our tests it is 0.7 eV too wide in TiO₂, whose shell is empty, and in LiCoO₂, whose cobalt has no moment, it is 6.5 eV where HSE06 gives 4.2.", "As the Fermi level rises through the gap, the defect's charge goes from 0 to −1. (0/−1) lies 0.73 eV above the valence-band top and 0.31 eV below the conduction-band bottom. No positive state was found to be stable in the gap.", "Counting from the valence-band top, the study from r²SCAN+rVV10's energies, in HSE06's gap of 1.1 eV, has (0/−1) at 0.85 eV. That puts (0/−1) 0.21 eV below HSE06's conduction-band bottom.", "At a charge of 0, its 3 nearest W (at first 2.56 Å away) move about 0.05 Å inwards. At a charge of −1, with one unpaired electron and 55% of the atoms' spin on one W, its 3 nearest W (at first 2.56 Å away) move about 0.05 Å inwards.", "The study in r²SCAN has these doubts, which the hybrid hasn't tested. With the Fermi level at the valence-band top, Te on Se's site and a distant vacancy of Te together cost 0.9 eV less, so there this vacancy may turn into such a pair."]}, "run_times": {"this_property": ["Our DFT code, r²SCAN DFPT permittivity and Born charges with their ground state (6 atoms, 363 k-points, further k-points of its own for the field's response): 20 s on 16 vCPUs (AMD EPYC).", "Our DFT code, RPA@r²SCAN dielectric matrix at one q-point with its ground state (6 atoms, 9 k-points, 1,240 empty bands, 150 eV screening cutoff): 28 s on 16 vCPUs (AMD EPYC).", "Our DFT code, DD-RSH-CAM single point, 2 runs (6 atoms, 128 k-points): 30 to 31 s each on 16 vCPUs (AMD EPYC).", "Our DFT code, DD-RSH-CAM's screened stand-in single point with band energies (6 atoms, 128 k-points, bands at 3 k-points): 47 s on 16 vCPUs (AMD EPYC).", "Our DFT code, r²SCAN single point, 2 runs (6 atoms): 8 s (98 k-points) and 11 s (363 k-points) on 4 vCPUs (AMD EPYC).", "Our DFT code, r²SCAN single point with band energies, 2 runs (6 atoms, 243 k-points): 10 s (bands at 18 k-points) and 21 s (bands at 98 k-points) on 4 vCPUs (AMD EPYC).", "Our DFT code, HSE06 single point with band energies (6 atoms, 128 k-points, bands at 3 k-points): 1.7 min on 16 vCPUs (Intel Xeon).", "Our DFT code, HSE06 single point (6 atoms, 128 k-points): 29 s on 16 vCPUs (AMD EPYC).", "Our DFT code, r²SCAN single point with band energies (6 atoms, 243 k-points, bands at 4 k-points): 10 s on 4 vCPUs (Intel Xeon).", "Our DFT code, r²SCAN DFPT Γ-point phonons, permittivity and Born charges with their ground state (6 atoms, 363 k-points, further k-points of its own for the field's response): 38 s on 16 vCPUs (AMD EPYC).", "pydefect, finite-size charge corrections, 12 runs: 2 to 4 s each on 4 vCPUs, summing to 29 s.", "Its runs, timed or not, include those on the perfect crystal, and the semilocal search for the defect's structures."]}}